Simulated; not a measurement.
{"formula": "Ag2S", "space_group": "Ama2", "property": "effective masses", "method": {"name": "r²SCAN without spin–orbit coupling or phonons, as the bare bands' conductivity masses, averaged over each edge's carriers at 300 K", "program": "The DFT code and BoltzTraP2 26.3.1", "known_error": "In our tests against HSE06 with spin–orbit coupling, r²SCAN's mean masses were 8% off for the electrons of 12 semiconductors and 13% off for the holes of nine, which were mostly too light."}, "notes": ["A carrier's mass is the harmonic mean over directions.", "The distance to the next band is the least at one k-point, among the states within 0.1 eV of the edge.", "Coordinates of k are in the reciprocal axes of the conventional cell.", "The remaining notes are on the crystal's structure and ground state.", "r²SCAN puts Cu's and Ag's filled d levels too high, so such a compound's gap is typically 0.6 to 1.1 eV too narrow, and can close."], "caution": "Some of these results are doubtful; see the notes after them.", "structure": {"cell": {"a": 8.101, "b": 4.136, "c": 8.054}, "sites": [["Ag", "4a", 0, 0, 0], ["Ag", "4b", 0.25, 0.2104, 0.2366], ["S", "4b", 0.25, 0.1986, 0.5398]], "relaxed_in": "r²SCAN", "starting_structure": "a calculated one from the Alexandria database"}, "values": {"electron_mass_mₑ": 0.46, "electron_masses_by_direction_mₑ": {"along b": 0.43, "along a": 0.47, "along c": 0.47}, "electron_density_of_states_mass_mₑ": 0.89, "effective_density_of_conduction_states_at_300_K_per_cm3": 2.1e+19, "conduction_bottom_at": "near k = (0, 0.05, 0)", "distance_to_the_next_conduction_band_eV": 0.6, "hole_mass_mₑ": 0.65, "hole_masses_by_direction_mₑ": {"along b": 0.34, "along c": 0.74, "along a": 3.3}, "hole_density_of_states_mass_mₑ": 1.5, "effective_density_of_valence_states_at_300_K_per_cm3": 4.8e+19, "valence_top_at": "near k = (0.42, 0, 0)", "distance_to_the_next_valence_band_eV": 0.0}, "measured": ["Measured on Ag2S (P21/c): electron mass 0.45 m_e.", "Measured on Ag2S (β): electron mass 0.23 m_e.", "Measured on Ag2S (P21/c): electron mass 0.2 m_e (300 K).", "Measured on Ag2S (α, monoclinic, P21/c): hole mass 7.8 m_e (density-of-states).", "Measured on Ag2S (α, acanthite, P21/c): hole mass 1.096 m_e (polycrystal).", "Measured on Ag2S (β): hole mass 0.23 m_e."], "ground_state": {"method": "r²SCAN", "program": "dft", "energy_above_hull_meV_per_atom": 40, "magnetic_order": "none"}, "notes_on_the_results": {"notes": ["HSE06 puts the conduction bottom at zone-boundary point k = (0, 0, 1), so the electrons' masses may differ from these.", "The remaining notes are on the crystal's structure and ground state.", "The crystal lies 40 meV per atom above another structure of this formula, one from the Materials Project in space group Cmcm."]}, "run_times": {"this_property": ["r²SCAN single point with band energies, 5 runs (6 atoms, 180 k-points): from 12 s (bands at 1 k-point) to 34 s (bands at 155 k-points) on 4 vCPUs (Intel Xeon), summing to 2.0 min.", "r²SCAN single point with band energies, 2 runs (6 atoms, 180 k-points, bands at 320 k-points): 11 to 20 s each on 16 vCPUs (Intel Xeon).", "BoltzTraP2, band interpolation and Boltzmann transport (6 atoms, 3 bands, 700 irreducible k-points): 24 s on 4 vCPUs (AMD EPYC).", "Together these used 18 vCPU-minutes."]}}